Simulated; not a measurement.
{"formula": "ZrNbAu", "space_group": "P4/nmm", "property": "plasma frequency and Fermi velocity", "method": {"name": "r²SCAN", "program": "The DFT code and BoltzTraP2 26.3.1", "known_error": "In our tests on 28 metals, its plasma frequencies missed the measured ones by 13% in the median and were mostly too high, most of all in the magnets Fe and FeSn, at 1.7 and 2.6 times the measured."}, "notes": ["BoltzTraP2 interpolated the bands from 180 irreducible k-points. The sums over the Fermi surface are at 300 K, without spin–orbit coupling. The plasma frequency is Drude's, unscreened. All electrons are taken to have one mean free path λ, which isn't calculated. Correlations that make electrons heavier are left out."], "structure": {"origin_choice": 2, "cell": {"a": 3.474, "c": 9.564}, "sites": [["Zr", "2c", 0.25, 0.25, 0.2389], ["Nb", "2c", 0.25, 0.25, 0.5753], ["Au", "2c", 0.25, 0.25, 0.9158]], "relaxed_in": "r²SCAN", "starting_structure": "a calculated one from the Alexandria database"}, "values": {"plasma_frequency_eV": 4.65, "rms_fermi_velocity_1e5_m_per_s": 4.46, "resistivity_times_mean_free_path_1e-16_ohm_m2": 10.6, "lowest_plasma_frequency_eV": 3.89, "highest_plasma_frequency_eV": 4.98, "resistivity_times_mean_free_path_along_best_axis_1e-16_ohm_m2": 8.93, "resistivity_times_mean_free_path_along_worst_axis_1e-16_ohm_m2": 16.7}, "ground_state": {"method": "r²SCAN", "program": "dft", "energy_above_hull_meV_per_atom": 26, "magnetic_order": "none"}, "notes_on_the_results": {"notes": ["The plasma frequency is 4.98 eV in the ab plane and 3.89 along c, with a root mean square of 4.65. On their own k-mesh, these sums have 0.80 states per eV and atom at the Fermi level.", "The resistivity times λ is 8.93 × 10⁻¹⁶ Ω m² in the ab plane and 16.7 along c, with a harmonic mean of 10.6."]}, "run_times": {"this_property": ["r²SCAN single point with band energies, 2 runs (6 atoms, 384 k-points): 11 s (bands at 72 k-points) and 12 s (bands at 180 k-points) on 4 vCPUs (AMD EPYC).", "r²SCAN single point with band energies (6 atoms, 384 k-points, bands at 320 k-points): 8 s on 16 vCPUs (AMD EPYC).", "BoltzTraP2, band interpolation and Boltzmann transport, 2 runs (6 atoms, 5 bands): 3 s (72 irreducible k-points) and 3 s (180 irreducible k-points) on 4 vCPUs (AMD EPYC).", "Together these used 4.1 vCPU-minutes."]}}